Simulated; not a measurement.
{"formula": "In3O2F5", "space_group": "Pnma", "property": "refractive index and optical absorption", "method": {"name": "r²SCAN by independent particles, moved to HSE06's gap, without excitons, local fields, phonons or spin–orbit coupling", "program": "dft", "known_error": "In our tests on 54 crystals with direct gaps over 1.2 eV, it missed the refractive index measured below the gap by 3% on average, while Abbe numbers were about a quarter too high, and absorption near the edge was often only half the measured."}, "notes": ["The onsets share the error of HSE06's gap. In our tests on 31 oxides and halides of Zn, Cd, Ga, In, Ge, Sn or Sb, HSE06's gap was nearly always narrower than the measured one, by 0.55 eV on average.", "The remaining notes are on the crystal's structure and ground state.", "The gap of an oxide of Zn, Cd, In or tetravalent Sn in r²SCAN is often half the real one."], "structure": {"cell": {"a": 5.444, "b": 16.802, "c": 5.109}, "sites": [["In", "4c", 0.2317, 0.25, 0.0481], ["In", "8d", 0.1665, 0.0961, 0.4598], ["O", "8d", 0.0443, 0.6682, 0.7979], ["F", "4c", 0.0937, 0.25, 0.6574], ["F", "8d", 0.1238, 0.5132, 0.7107], ["F", "8d", 0.1657, 0.6214, 0.3194]], "relaxed_in": "r²SCAN", "starting_structure": "a guess, made by putting other elements into another crystal's structure, and relaxing or resizing it with learned potentials"}, "values": {"refractive_index_at_long_wavelengths": 1.75, "electronic_permittivity": 3.08, "refractive_index_at_589_nm": 1.78, "refractive_index_at_589_nm_by_polarisation": {"along a": 1.81, "along b": 1.78, "along c": 1.76}, "birefringence_at_long_wavelengths": 0.034, "birefringence_at_589_nm": 0.045, "abbe_number": 32, "onset_of_direct_absorption_at_1_per_μm_eV": 3.51, "onset_above_band_gap_eV": 0.41, "onset_of_direct_absorption_at_10_per_μm_eV": 4.89, "direct_absorption_at_589_nm_per_μm": 0, "efficiency_of_an_ideal_solar_cell_0.5_μm_thick_by_direct_absorption_percent": 1.1}, "ground_state": {"method": "r²SCAN", "program": "dft", "energy_above_hull_meV_per_atom": 9, "magnetic_order": "none"}, "notes_on_the_results": {"notes": ["Every transition is moved up by 0.98 eV, which makes the least direct gap 3.11 eV, as in HSE06. That is also its band gap, to within 0.02 eV.", "The transition across r²SCAN's least direct gap, at Γ, is weak: its Kane energy 2|p|²/m is 0.01 eV, as a mean over polarisations (0.00 along a, 0.04 along b and 0.00 along c). That is summed over the 2 transitions within about 0.03 eV of the lowest. The first transition at that point whose mean Kane energy is 1 eV or more lies 0.31 eV higher.", "Direct absorption that is under 1 per μm, but can still matter in a thick piece, begins at the least direct gap of 3.11 eV.", "Some polarisation reaches 1 per μm at 3.43 eV, and at 4.33 eV all of them do, a spread of 0.90 eV. By axis, it is first reached at 3.43 eV along a, 4.33 eV along b and 4.32 eV along c.", "Up to 10 eV, the mean ε₂, smoothed by 0.1 eV, has a peak of 1.7 at 8.5 eV.", "Sunlight (AM1.5G) offers 1.4 mA/cm² above the band gap of 3.10 eV, of which a film 500 nm thick on a mirror, with no reflection at its front, absorbs 0.4. With only the radiative loss of a perfect absorber with that gap, a film's efficiency would be 1.1%."]}, "run_times": {"this_property": ["HSE06 single point with band energies (40 atoms, 18 k-points, bands at 3 k-points): 30 s on 16 vCPUs (AMD EPYC).", "r²SCAN single point with independent-particle optics (40 atoms, 40 k-points, 20-point k-mesh for the optics, 279 bands, k·p interpolation between the k-points): 3.8 min on 4 vCPUs (Intel Xeon).", "r²SCAN single point with independent-particle optics (40 atoms, 40 k-points, 1 k-point for the optics, 54 empty bands): 19 s on 16 vCPUs (Intel Xeon).", "Together these used 28 vCPU-minutes."]}}